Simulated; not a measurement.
{"formula": "C13H11NS2", "space_group": "P-1", "property": "orbital make-up of the electronic states", "method": {"name": "r²SCAN+rVV10, with Löwdin's projections of the states", "program": "our DFT code", "known_error": "In our tests on 61 crystals, our DFT code and VASP agreed within 0.05 eV on a centre and 1 point on a share nine times in ten, but another choice of orbitals often changes a share by 10 to 60% of itself, and typically moves a centre by 0.1 eV, or by 0.3 for an early metal's d and 0.7 for a metal's p."}, "notes": ["Our DFT code projects the states on free atoms' orbitals, made orthogonal by Löwdin's method, and our own script averages over energy, so counts and shares are approximate.", "A shell's centre is the mean energy of the middle 80% of its filled states, over all its element's atoms, and its marks are the means around their 10% and 90% points. Its count includes its share of the bonds, so a formally empty shell has one too.", "What a shell has below the lowest energy that is counted, as in the 2s bands of N, O and F, is left out, so its count can be short.", "Energies are from the valence-band top, and states are counted down to −12 eV. A shell may have gaps between its marks, so its centre is a mean and needn't be a level. Weight in a distant band can pull a mark far out, and the centre too.", "The shares of the highest filled and the lowest empty state are means over any states that are degenerate with them. Those within 0.3 eV can differ, since a flatter band nearby can outweigh that state.", "The rest of the states lies in shells that aren't named, such as most elements' outer s, or in no orbital, as between the atoms.", "The remaining notes are on the crystal's structure and ground state.", "In a crystal of molecules, the gap in r²SCAN+rVV10 was typically 35 to 45% narrower than by G₀W₀ in our tests."], "values": {"filled_shells": {"C 2p": {"electrons_per_atom": 2.8, "centre_eV": -5.09, "lower_mark_eV": -9.1, "upper_mark_eV": -1.5}, "H 1s": {"electrons_per_atom": 0.7, "centre_eV": -6.18, "lower_mark_eV": -9.4, "upper_mark_eV": -3.2}, "N 2p": {"electrons_per_atom": 3.4, "centre_eV": -3.9, "lower_mark_eV": -8.7, "upper_mark_eV": -1.3}, "S 3p": {"electrons_per_atom": 3.9, "centre_eV": -2.81, "lower_mark_eV": -6.5, "upper_mark_eV": -0.3}}, "shares_within_0.3_eV_of_the_valence_band_top_percent": {"S 3p": 51, "C 2p": 42, "H 1s": 3, "N 2p": 2, "the rest": 2}, "shares_within_0.3_eV_of_the_conduction_band_bottom_percent": {"C 2p": 72, "N 2p": 17, "S 3p": 4, "H 1s": 1, "the rest": 6}, "shares_of_the_highest_filled_state_percent": {"S 3p": 52, "C 2p": 41, "N 2p": 3, "H 1s": 3, "the rest": 2}, "shares_of_the_lowest_empty_state_percent": {"C 2p": 74, "N 2p": 13, "S 3p": 5, "H 1s": 1, "the rest": 7}}, "structure": {"cell": {"a": 7.208, "b": 8.328, "c": 9.958, "alpha": 108.48, "beta": 98.87, "gamma": 97.07}, "sites": [["C", "2i", 0.0962, 0.2629, 0.0286], ["C", "2i", 0.1009, 0.1361, 0.892], ["C", "2i", 0.1119, 0.0299, 0.7799], ["C", "2i", 0.2046, 0.442, 0.6888], ["C", "2i", 0.2168, 0.2937, 0.5754], ["C", "2i", 0.2221, 0.5989, 0.6697], ["C", "2i", 0.2482, 0.304, 0.4457], ["C", "2i", 0.2525, 0.6138, 0.537], ["C", "2i", 0.2676, 0.4637, 0.4227], ["C", "2i", 0.2983, 0.7861, 0.3999], ["C", "2i", 0.3032, 0.4843, 0.2927], ["C", "2i", 0.3215, 0.6471, 0.2806], ["C", "2i", 0.396, 0.8973, 0.1561], ["H", "2i", -0.0111, 0.2155, 0.0802], ["H", "2i", 0.0668, 0.3832, 0.015], ["H", "2i", 0.1307, 0.9384, 0.6813], ["H", "2i", 0.1843, 0.4317, 0.7916], ["H", "2i", 0.2028, 0.1707, 0.592], ["H", "2i", 0.2151, 0.7152, 0.7559], ["H", "2i", 0.2596, 0.1905, 0.3586], ["H", "2i", 0.2598, 0.9381, 0.168], ["H", "2i", 0.3086, 0.9144, 0.3932], ["H", "2i", 0.4343, 0.9145, 0.0592], ["H", "2i", 0.5085, 0.9746, 0.249], ["N", "2i", 0.2666, 0.7714, 0.5222], ["S", "2i", 0.333, 0.3074, 0.1478], ["S", "2i", 0.3802, 0.6698, 0.1229]], "relaxed_in": "r²SCAN+rVV10", "starting_structure": "a measured one from the Crystallography Open Database"}, "ground_state": {"method": "r²SCAN+rVV10", "program": "our DFT code", "energy_above_hull_meV_per_atom": 260, "magnetic_order": "none"}, "run_times": {"this_property": ["Our DFT code, r²SCAN+rVV10 single point with density of states (54 atoms, 48 k-points, 336-point k-mesh for the density of states): 98 s on 16 vCPUs (AMD EPYC)."]}}